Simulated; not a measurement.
{"formula": "Ba3VS5", "space_group": "Pnma", "property": "lattice thermal conductivity", "of": {"temperature_K": 300}, "method": {"name": "the phonons' Boltzmann equation with three-phonon, four-phonon and isotope scattering but none by spins, and wave-like tunnelling between branches, on forces from r²SCAN+rVV10", "program": "The DFT code, phono3py 4.13 and FourPhonon 1.3, with our own scripts for the force constants", "known_error": "In our test of r²SCAN near 300 K on 44 crystals that are bonded in three dimensions, it lay typically 13% above single crystals' measured values and 50% above polycrystals', and one in ten was off by a factor of 2. None of those was a metal or a magnet, or held hydrogen."}, "notes": ["The crystal is taken as perfectly ordered, and any mixing of its elements on one kind of site, as in a solid solution, would usually lower the conductivity, and greatly if their masses differ widely.", "The conductivity is a mean over directions, for the perfect lattice as it is at 0 K, whether or not that survives to this temperature.", "The force constants were fitted to the forces in 38 randomly displaced supercells, with Born charges found by perturbation theory with PBEsol+U, on the crystal as relaxed in that, with a U of 2.4 eV on V.", "The forces are those of the antiferromagnetic state that was calculated, at 0 K. Heat that the spins carry is left out, and so is their scattering of phonons. That scattering would lower the lattice's part, above all where the spins are disordered. In our test at 300 K, MnF₂, MnO and MnTe, and NiO and Fe₂O₃ with a U, came out at 0.7 to 1.4 times their measured conductivities, but Cr₂O₃ at 3.4 times.", "The strongest bonds set the cubic forces' share, which says little of a loosely held atom.", "The carriers' medians are weighted by the heat that each mode carries, and that of the free path needn't be the product of the other two. These medians follow whichever modes still carry the heat, so more scattering can raise them.", "Branches are counted from the lowest at each wavevector.", "The phonons' mesh has 125 wavevectors, and a listed mode's share of the heat is that of all its equivalent wavevectors together. The modes nearest Γ also stand for the longer waves that the mesh misses, so their shares, and those of the lowest frequencies, depend on the mesh.", "Tunnelling between branches is in the conductivity, and is left out of the shares of the heat and of the medians.", "An element's sites are numbered in the order in which the structure lists them.", "The heat capacity and the diffusivity too are the vibrations' alone.", "Wavevectors q are in the reciprocal axes of the conventional cell.", "The remaining notes are on the crystal's structure and ground state.", "Without a U, the gap in r²SCAN+rVV10 of a compound with moments on an open d shell can be several times too narrow.", "r²SCAN+rVV10 can choose the wrong magnetic order, or give one to a crystal that really has none."], "values": {"conductivity_W_per_m_K": 0.92, "conductivity_by_axis_W_per_m_K": {"a": 0.86, "b": 0.93, "c": 0.98}, "isotopically_pure_conductivity_W_per_m_K": 0.93, "conductivity_in_100_nm_grains_W_per_m_K": 0.74, "conductivity_by_axis_within_one_100_nm_grain_W_per_m_K": {"a": 0.67, "b": 0.77, "c": 0.79}, "frequency_below_which_heat_is_carried_in_100_nm_grains_cm-1": {"50%": 35, "90%": 110}, "percent_of_heat_by_the_lowest_three_branches_in_100_nm_grains": 68, "lattice_thermal_diffusivity_mm2_per_s": 0.66, "isochoric_heat_capacity_MJ_per_m3_K": 1.4, "heat_carriers": {"median_free_path_nm": 24, "median_speed_km_per_s": 2.1, "median_lifetime_ps": 11, "percent_of_heat_capacity_that_carries_half_the_heat": 0.51}, "frequency_below_which_heat_is_carried_cm-1": {"50%": 32, "90%": 89}, "percent_of_heat_by_frequency_cm-1": {"0 to 40": 70, "40 to 60": 13, "60 to 80": 5, "80 to 100": 4, "100 to 120": 1, "120 to 140": 1, "140 to 160": 1, "over 160": 5}, "percent_of_heat_by_branch": {"1": 23, "2": 26, "3": 26, "4": 2, "5": 1, "6": 1, "7 to 108": 21}, "modes_that_carry_the_most_heat": [{"branch": 3, "at": "q = (0, 0, 1/5)", "equivalent_wavevectors": 2, "frequency_cm-1": 31, "speed_km_per_s": 3.7, "lifetime_ps": 22, "percent_of_heat": 5.9}, {"branch": 3, "at": "q = (1/5, 0, 0)", "equivalent_wavevectors": 2, "frequency_cm-1": 22, "speed_km_per_s": 3.9, "lifetime_ps": 30, "percent_of_heat": 5.8}, {"branch": 3, "at": "q = (0, 1/5, 0)", "equivalent_wavevectors": 2, "frequency_cm-1": 32, "speed_km_per_s": 4.1, "lifetime_ps": 16, "percent_of_heat": 5.0}, {"branch": 3, "at": "q = (1/5, 0, 1/5)", "equivalent_wavevectors": 4, "frequency_cm-1": 37, "speed_km_per_s": 3.3, "lifetime_ps": 11, "percent_of_heat": 3.7}, {"branch": 2, "at": "q = (0, 1/5, 1/5)", "equivalent_wavevectors": 4, "frequency_cm-1": 23, "speed_km_per_s": 2.1, "lifetime_ps": 24, "percent_of_heat": 3.2}, {"branch": 2, "at": "q = (1/5, 0, 1/5)", "equivalent_wavevectors": 4, "frequency_cm-1": 21, "speed_km_per_s": 2.2, "lifetime_ps": 21, "percent_of_heat": 3.1}, {"branch": 2, "at": "q = (1/5, 1/5, 1/5)", "equivalent_wavevectors": 8, "frequency_cm-1": 26, "speed_km_per_s": 2.0, "lifetime_ps": 14, "percent_of_heat": 3.1}, {"branch": 1, "at": "q = (1/5, 1/5, 1/5)", "equivalent_wavevectors": 8, "frequency_cm-1": 26, "speed_km_per_s": 2.1, "lifetime_ps": 12, "percent_of_heat": 2.7}], "heat_capacity_weighted_anharmonic_linewidth_percent_of_frequency": 3.7, "cubic_forces_at_classical_thermal_displacements_percent_of_harmonic": 19, "four_phonon_percent_of_heat_carrying_phonons_scattering": 8, "tunnelling_percent_of_conductivity": 22}, "structure": {"cell": {"a": 11.946, "b": 9.568, "c": 8.63}, "sites": [["Ba", "4c", 0.0216, 0.25, 0.1078], ["Ba", "8d", 0.1817, 0.0205, 0.587], ["V", "4c", 0.4048, 0.25, 0.8088], ["S", "4c", 0.2247, 0.25, 0.8633], ["S", "4c", 0.2646, 0.25, 0.3215], ["S", "4c", 0.4929, 0.25, 0.0281], ["S", "8d", 0.0526, 0.559, 0.1841]], "relaxed_in": "r²SCAN+rVV10", "starting_structure": "a guess, made by putting other elements into another crystal's structure, and relaxing or resizing it with learned potentials"}, "ground_state": {"method": "r²SCAN+rVV10", "program": "dft", "energy_above_hull_meV_per_atom": 0, "magnetic_order": "antiferromagnetic"}, "notes_on_the_results": {"notes": ["The conductivity would be 7% higher without four-phonon scattering, and unchanged in the relaxation-time approximation.", "Our own correction for the longest sound waves, which phono3py's mesh samples poorly, gives 16% of the conductivity.", "The grains' walls are taken to scatter every phonon. The conductivity in grains includes 0.21 W/(m K) of tunnelling, which was calculated again with the walls' scattering added to the modes' widths. The values by axis within one grain include tunnelling.", "Tunnelling isn't calculated again for the mean values without four-phonon scattering and with one isotope of each element, but is held at 0.21 W/(m K).", "By the fitted force constants, the lowest optical mode at Γ is 45 cm⁻¹, with 93% of its kinetic energy on Ba (87% on Ba2); and the lowest mode of the waves that double the cell, at q = (1/2, 0, 0), is 29 cm⁻¹, moving the atoms mostly along c, with 72% of its kinetic energy on Ba (53% on Ba2 and 19% on Ba1) and 22% on S. Under 40 cm⁻¹ the fit can be off by tens of cm⁻¹, and can hide a weak instability. A mode can be low because its atoms are heavy, so these shares needn't show which atom is held most loosely.", "A separate calculation of its harmonic spectrum, by frozen waves, found no imaginary mode at its own wavevectors."]}, "run_times": {"this_property": ["Drawing of randomly displaced supercells: 2 s on 4 vCPUs (AMD EPYC).", "r²SCAN+rVV10 single point, 42 runs (spin-polarised): from 2.5 min (108 atoms, 2×2×2 k-mesh) to 23 min (180 atoms, 2×2×2 k-mesh) on 16 vCPUs (AMD EPYC), summing to 6.3 h.", "r²SCAN+rVV10 single point, 2 runs (180 atoms, 12 k-points, spin-polarised): 8.8 to 9.3 min each on 32 vCPUs (AMD EPYC).", "PBEsol+U single point, 4 runs (36 atoms, spin-polarised): from 14 s (12 k-points) to 41 s (64 k-points) on 16 vCPUs (AMD EPYC), summing to 94 s.", "PBEsol+U search for the lowest filling of the orbitals (36 atoms, 4 k-points, spin-polarised, light settings): 2.9 min on 4 vCPUs (AMD EPYC).", "PBEsol+U relaxation (36 atoms, 24 k-points, spin-polarised, 6 steps): 50 s on 16 vCPUs (AMD EPYC).", "PBEsol+U single point with band energies, 2 runs (36 atoms, 54 k-points, spin-polarised): 63 s (bands at 41 k-points) and 84 s (bands at 77 k-points) on 16 vCPUs (AMD EPYC).", "PBEsol+U DFPT permittivity and Born charges with their ground state (36 atoms, 24 k-points, further k-points of its own for the field's response, spin-polarised): 4.6 min on 16 vCPUs (AMD EPYC).", "phono3py and FourPhonon, phonon Boltzmann transport with three-phonon scattering and randomly sampled four-phonon processes, after a fit of force constants to given forces (36 atoms, 125 three-phonon q-points): 6.1 min on 16 vCPUs (AMD EPYC).", "Together these used 114 vCPU-hours."]}}